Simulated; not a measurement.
{"formula": "BaNdAgTe2Se", "space_group": "Cmcm", "property": "effective masses", "method": {"name": "r²SCAN+rVV10 without spin–orbit coupling or phonons, as the bare bands' conductivity masses, averaged over each edge's carriers at 300 K", "program": "Our DFT code and BoltzTraP2 26.3.1", "known_error": "We have no test with 4f electrons in the core, and in our tests against HSE06 with spin–orbit coupling, r²SCAN's mean masses were 8% off for the electrons of 12 semiconductors and 13% off for the holes of nine, which were mostly too light."}, "notes": ["A carrier's mass is the harmonic mean over directions.", "The distance to the next band is the least at one k-point, among the states within 0.1 eV of the edge.", "Spin–orbit coupling on its heavy atoms can change the masses markedly.", "Real 4f levels, which are left out, can lie within the gap, and then take the place of a band edge.", "Coordinates of k are in the reciprocal axes of the conventional cell.", "The remaining notes are on the crystal's structure and ground state.", "Nd is calculated as trivalent, with its 4f electrons held in the core, so their moment and levels are left out. Its PAW file is pslibrary's, regenerated with an added f projector that was set by agreement with VASP.", "r²SCAN+rVV10 puts Cu's and Ag's filled d levels too high, so such a compound's gap is typically 0.6 to 1.1 eV too narrow, and can close.", "With spin–orbit coupling a gap in r²SCAN+rVV10 is usually too narrow, so it needn't be nearer the real one than the gap without.", "The ground state's values with spin–orbit coupling are our DFT code's without it, plus the changes that VASP finds in r²SCAN, since our DFT code can't add it with our PAW files that hold 4f electrons in the core."], "caution": "The crystal's structure or ground state is in some doubt; see the notes after the results.", "structure": {"cell": {"a": 4.507, "b": 14.878, "c": 11.127}, "sites": [["Ag", "4c", 0, 0.4737, 0.25], ["Ba", "4c", 0, 0.7356, 0.25], ["Nd", "4a", 0, 0, 0], ["Te", "8f", 0, 0.3552, 0.0563], ["Se", "4c", 0, 0.0745, 0.25]], "relaxed_in": "r²SCAN+rVV10", "starting_structure": "a calculated one from the Open Quantum Materials Database"}, "values": {"electron_mass_mₑ": 0.53, "electron_masses_by_direction_mₑ": {"along a": 0.33, "along b": 0.68, "along c": 0.85}, "electron_density_of_states_mass_mₑ": 0.56, "effective_density_of_conduction_states_at_300_K_per_cm3": 1e+19, "conduction_bottom_at": "zone-boundary point k = (0, 1, 0)", "distance_to_the_next_conduction_band_eV": 0.31, "hole_mass_mₑ": 0.53, "hole_masses_by_direction_mₑ": {"along a": 0.34, "along b": 0.56, "along c": 1.1}, "hole_density_of_states_mass_mₑ": 0.64, "effective_density_of_valence_states_at_300_K_per_cm3": 1.3e+19, "valence_top_at": "Γ", "distance_to_the_next_valence_band_eV": 0.0}, "ground_state": {"method": "r²SCAN+rVV10", "program": "our DFT code", "energy_above_hull_meV_per_atom": 0, "magnetic_order_without_4f_moments": "none"}, "notes_on_the_results": {"notes": ["The remaining notes are on the crystal's structure and ground state.", "The ground state's band edges weren't searched for again with spin–orbit coupling, so its gap with that may be too wide."]}, "run_times": {"this_property": ["Our DFT code, r²SCAN+rVV10 single point with band energies, 6 runs (12 atoms, 24 k-points): from 18 s (bands at 34 k-points) to 68 s (bands at 320 k-points) on 16 vCPUs (Intel Xeon), summing to 3.2 min.", "BoltzTraP2, band interpolation and Boltzmann transport (12 atoms, 6 bands, 622 irreducible k-points): 16 s on 4 vCPUs (AMD EPYC).", "Together these used 53 vCPU-minutes."]}}